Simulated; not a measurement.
{"formula": "RbHgTe", "space_group": "Imm2", "property": "electric field gradients and quadrupole couplings", "method": {"name": "r²SCAN+rVV10", "program": "dft", "known_error": "These runs use's own PAW data, which differ from the ground state's."}, "notes": ["The gradients are for atoms at rest. Vzz is the tensor's principal value of largest size. A coupling is the size of eQVzz/h, for the isotope's tabulated quadrupole moment Q (Stone, IAEA, INDC(NDS)-0833, 2021). A site's number counts its element's sites in the structure's order.", "Spin–orbit coupling is left out, which can move the gradients at and beside Hg and Te. In our tests it moved some heavy elements' by next to nothing, and Bi's in Bi₂Se₃ by over half.", "We haven't compared a gradient at Hg with measurement, so the known error doesn't cover it."], "caution": "Some of these results are doubtful; see the notes after them.", "values": {"sites": {"Rb1": {"Vzz_1e21_V_per_m2": 2.83, "asymmetry": 0.52, "isotope": "87Rb", "quadrupole_coupling_size_MHz": 9.15, "highest_NQR_line_MHz": 4.78}, "Rb2": {"Vzz_1e21_V_per_m2": 5.22, "asymmetry": 0.27, "isotope": "87Rb", "quadrupole_coupling_size_MHz": 16.9, "highest_NQR_line_MHz": 8.53}, "Hg": {"Vzz_1e21_V_per_m2": -9.3, "asymmetry": 0.1, "Vzz_axis": "towards a neighbouring Hg", "isotope": "201Hg", "quadrupole_coupling_size_MHz": 87.0, "highest_NQR_line_MHz": 43.6}, "Te": {"Vzz_1e21_V_per_m2": -36.6, "asymmetry": 0.43}}}, "structure": {"cell": {"a": 4.841, "b": 10.025, "c": 8.605}, "sites": [["Rb", "2a", 0, 0, 0], ["Rb", "2b", 0, 0.5, 0.12], ["Hg", "4d", 0, 0.1397, 0.3709], ["Te", "4d", 0, 0.2636, 0.6939]], "relaxed_in": "r²SCAN+rVV10", "starting_structure": "a calculated one from the Alexandria database"}, "ground_state": {"method": "r²SCAN+rVV10", "program": "dft", "energy_above_hull_meV_per_atom": 43, "magnetic_order": "none"}, "notes_on_the_results": {"notes": ["Among the atoms of Hg, Vzz lies along 2 different directions.", "At Rb1, Rb2 and Te, a coarser mesh of k-points may change the gradient by up to a quarter, or by 0.04 × 10²¹ V/m² where it is small.", "The remaining notes are on the crystal's structure and ground state.", "The crystal's relaxation began in space group Cm with 6 atoms in the primitive cell, and ended within 0.03 Å of the higher symmetry of space group Imm2.", "The ground state's bands, in r²SCAN+rVV10, touch or overlap only slightly, and that functional can close a real gap."]}, "run_times": {"this_property": ["r²SCAN+rVV10 single point with electric field gradients (6 atoms, 2,160 k-points): 98 s on 16 vCPUs (Intel Xeon).", "r²SCAN+rVV10 single point with electric field gradients on a coarser k-mesh as a check (6 atoms, 1,080 k-points): 2.9 min on 4 vCPUs (Intel Xeon).", "Together these used 38 vCPU-minutes."]}}